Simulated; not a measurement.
{"formula": "Hg3SiTe2F6", "space_group": "C2/m", "property": "Bader charges", "method": {"name": "r²SCAN+rVV10, with Bader's analysis of the density", "program": "our DFT code", "known_error": "In our tests on over 100 crystals, our DFT code's and VASP's mean charges of an element differed by 0.01 e in the median, and by about 0.3 e at most, in perchlorates, where our DFT code's match a calculation with all the electrons."}, "notes": ["A Bader charge is not an oxidation state: in a salt it's usually smaller, and in an alloy it also counts how the atoms share the space.", "Our own script averages the atoms' charges, and gives any maximum of the density on a bond between two like atoms of a non-metal or metalloid to those atoms.", "The values leave out spin–orbit coupling.", "The remaining notes are on the crystal's structure and ground state.", "The gap of a halide in r²SCAN+rVV10 is typically 25 to 35% too narrow, by our tests."], "structure": {"cell": {"a": 13.143, "b": 7.035, "c": 5.003, "beta": 99.59}, "sites": [["Hg", "2a", 0, 0, 0], ["Hg", "4f", 0.25, 0.25, 0.5], ["Si", "2d", 0, 0.5, 0.5], ["Te", "4i", 0.2041, 0, 0.0985], ["F", "4i", 0.405, 0, 0.6928], ["F", "8j", 0.0643, 0.327, 0.6994]], "relaxed_in": "r²SCAN+rVV10", "starting_structure": "a calculated one from the Alexandria database"}, "values": {"mean_charges_e": {"Hg": 0.45, "Si": 3.41, "Te": 0.22, "F": -0.87}, "mean_basin_volumes_Å3": {"Hg": 25.7, "Si": 2.4, "Te": 30.9, "F": 14.3}}, "ground_state": {"method": "r²SCAN+rVV10", "program": "our DFT code", "energy_above_hull_meV_per_atom": 0, "magnetic_order": "none"}, "run_times": {"this_property": ["Our DFT code, r²SCAN+rVV10 single point with Bader charges (12 atoms, 192 k-points): 15 s on 16 vCPUs (Intel Xeon)."]}}